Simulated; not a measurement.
{"formula": "LaNiPt2Al4", "space_group": "R-3m", "property": "electric field gradients and quadrupole couplings", "method": {"name": "r²SCAN", "program": "dft", "known_error": "In our tests on 74 crystals, 83 quadrupole couplings of various elements lay typically 10% from the measured ones, and within 25% four times in five, though small ones can be far off."}, "notes": ["Spin–orbit coupling is left out, which can move the gradients at and beside Pt. In our tests it moved some heavy elements' by next to nothing, and Bi's in Bi₂Se₃ by over half."], "caution": "Some of these results are doubtful; see the notes after them.", "structure": {"cell": {"a": 4.219, "c": 27.247}, "sites": [["La", "3a", 0, 0, 0], ["Ni", "3b", 0, 0, 0.5], ["Pt", "6c", 0, 0, 0.2312], ["Al", "6c", 0, 0, 0.1363], ["Al", "6c", 0, 0, 0.4101]], "relaxed_in": "r²SCAN", "starting_structure": "a calculated one from the Alexandria database"}, "values": {"sites": null}, "ground_state": {"method": "r²SCAN", "program": "dft", "energy_above_hull_meV_per_atom": 107, "magnetic_order": "none"}, "notes_on_the_results": {"notes": ["The gradients are for atoms at rest. Vzz is the tensor's principal value of largest size, in 10²¹ V/m², and η its asymmetry. A site's number counts its element's sites in the structure's order. None is given as a value, since a gradient at Pt didn't settle.", "The gradient at Pt didn't settle, since its Vzz of about −0.21 changes by 0.12 on a coarser mesh of k-points.", "Vzz at other sites: La +3.32, Ni +0.77, Al1 +0.86, Al2 −0.64.", "At another element's site that isn't called unsure, a coarser mesh of k-points may change the gradient by up to a quarter, or by 0.04 × 10²¹ V/m² where it is small."]}, "run_times": {"this_property": ["r²SCAN single point with electric field gradients (8 atoms, 3,267 k-points, 800 eV cutoff): 78 s on 16 vCPUs (Intel Xeon).", "r²SCAN single point with electric field gradients (8 atoms, 1,350 k-points, 800 eV cutoff): 1.8 min on 4 vCPUs (Intel Xeon).", "Together these used 28 vCPU-minutes."]}}